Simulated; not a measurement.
{"material": "amorphous Sr₀.₈Hf₀.₂O₁.₂ on GaN", "family": "amorphous insulators on GaN and silicon carbide", "design": {"channel": "GaN", "host": "Sr", "guest": "Hf", "share": 0.2, "nitrogen": 0}, "what": "one cell of amorphous Sr₀.₈Hf₀.₂O₁.₂", "formula": "Hf9Sr36O54", "method": "Quenched from the melt with the learned potential PET-MAD, which also gave the vibrations, and relaxed with its cell in r²SCAN (our DFT code). The gap with vibrations is from one snapshot, so its difference from the gap at rest is noisy. A gap is at Γ. It passes over one filled level for every 20 anions, and up to as many empty ones that are spread over fewer than ten atoms. Our DFT code is version 0.2.0, and VASP is version 6.6.1, in our patched build r10. PET-MAD gives forces in two ways, as the gradient of its energy and by a quicker direct prediction, which needn't agree with it. This cell was quenched with the gradient, and the glasses in the method's own check against measurements with the direct forces. The optical permittivity is from r²SCAN in VASP.", "check_against_measurements": {"summary": "Barriers for holes were compared with 18 photoemission values from three groups, mostly of simple oxides on GaN. A change of insulator within one group's values was 0.63 eV off, against 1.03 eV for predicting no change, but among the metal oxides alone it was hardly better than predicting no change. Barriers for electrons failed the same check (1.6 eV off, no better than no change), and oxynitrides, the interface's own dipole and the other properties are unchecked.", "properties": {"barrier for holes": {"bar": "missed, with an error in a change of 0.63 eV, where 0.5 was allowed and predicting no change gives 1.03", "least_change_taken_as_resolved": "0.65 eV"}}, "failed": {"barrier for electrons": "an error in a change of 1.63 eV, against a bar of 0.50 and 1.60 for predicting no change"}}, "known_limit": "Against 12 measured cases on GaN and SiC, ten of this method's conduction edges were within about 0.8 eV, as often high as low. MgO's was about 3 eV too low, and that of an oxide of Al and Ti 1.5 eV too high. So a change in the barrier for electrons between insulators was no better than predicting none.", "caveats": ["By our own rule, a cell is partly crystallised if its cations' strongest Bragg peak is over half a perfect crystal's. Glassy ones have 0.15 to 0.4 of it, and some lie between.", "The hybrid's gaps of these glasses can miss those of real films by about 2 eV either way. Silica's is 9.9 eV against a measured 8.9 (Afanas'ev and Stesmans, 2000), and MgO's barriers on GaN are 2.3 eV for holes and 0.1 for electrons, against a measured 1.2 and 2.8 (Supardan and colleagues, 2019)."], "quench_ps": 13.8, "partly_crystallised": false, "density_g_cm3": 4.988, "optical_permittivity_zz": 3.257, "gap_ev": {"r2scan": 2.698, "hse06": 3.633, "dielectric_dependent_pbe0": 4.834, "dielectric_dependent_pbe0_with_vibrations": 4.756}, "cations": {"Hf": {"anions_around": 5.111, "median_bond_angstrom": 2.046}, "Sr": {"anions_around": 5.333, "median_bond_angstrom": 2.521}}, "largest_force_left_ev_angstrom": 0.029, "structure_from_learned_potential": {"lattice_angstrom": [[12.331, 0.0, 0.0], [0.0, 12.331, 0.0], [0.0, 0.0, 12.331]], "sites_fractional": [["O", 0.5879, 0.1883, 0.2193], ["Sr", 0.7326, 0.5637, 0.2199], ["Sr", 0.8576, 0.2632, 0.2846], ["Sr", 0.8987, 0.684, 0.418], ["Sr", 0.0193, 0.7318, 0.1608], ["O", 0.5567, 0.0822, 0.5158], ["Sr", 0.285, 0.9125, 0.738], ["Sr", 0.6912, 0.0164, 0.8745], ["Hf", 0.2607, 0.6819, 0.8987], ["Sr", 0.1412, 0.4525, 0.3724], ["O", 0.1839, 0.8376, 0.2445], ["O", 0.1082, 0.0679, 0.1183], ["Sr", 0.2194, 0.9172, 0.0665], ["Sr", 0.2117, 0.2384, 0.2043], ["O", 0.2438, 0.5369, 0.8305], ["O", 0.5647, 0.2931, 0.4125], ["O", 0.1538, 0.3362, 0.0452], ["O", 0.4334, 0.3453, 0.6204], ["Sr", 0.4025, 0.5648, 0.4764], ["O", 0.875, 0.6784, 0.0192], ["Sr", 0.6958, 0.2706, 0.0606], ["Hf", 0.8544, 0.4953, 0.6517], ["O", 0.368, 0.6169, 0.0239], ["O", 0.6041, 0.8291, 0.9411], ["O", 0.5045, 0.3537, 0.0347], ["Sr", 0.7766, 0.5509, 0.9084], ["O", 0.7734, 0.1326, 0.4085], ["Sr", 0.9588, 0.0627, 0.7792], ["O", 0.1712, 0.7596, 0.7865], ["Sr", 0.7687, 0.2775, 0.7746], ["O", 0.1623, 0.9309, 0.5133], ["O", 0.9152, 0.603, 0.7544], ["Sr", 0.7998, 0.949, 0.3027], ["O", 0.32, 0.3842, 0.3129], ["Sr", 0.3666, 0.25, 0.4549], ["O", 0.8746, 0.951, 0.9504], ["O", 0.592, 0.2209, 0.8503], ["Sr", 0.7633, 0.8145, 0.0759], ["O", 0.3115, 0.9888, 0.912], ["Sr", 0.4575, 0.0476, 0.179], ["O", 0.2182, 0.5305, 0.5399], ["Sr", 0.4063, 0.9577, 0.4429], ["Sr", 0.5551, 0.7403, 0.7403], ["O", 0.3494, 0.1769, 0.0705], ["Sr", 0.2584, 0.379, 0.6843], ["O", 0.0423, 0.2835, 0.3309], ["Hf", 0.1773, 0.0879, 0.5934], ["O", 0.575, 0.5461, 0.3449], ["O", 0.3533, 0.2786, 0.8534], ["Hf", 0.4596, 0.9293, 0.9279], ["O", 0.0072, 0.0671, 0.5694], ["O", 0.3114, 0.0854, 0.3277], ["Sr", 0.6284, 0.454, 0.5089], ["O", 0.1594, 0.7336, 0.0148], ["O", 0.7757, 0.7519, 0.2759], ["O", 0.0381, 0.736, 0.5449], ["O", 0.7739, 0.0928, 0.7236], ["O", 0.5105, 0.9513, 0.7717], ["O", 0.1784, 0.2442, 0.5555], ["Sr", 0.9827, 0.2486, 0.5144], ["O", 0.7118, 0.4535, 0.705], ["O", 0.5989, 0.676, 0.1276], ["O", 0.937, 0.919, 0.1722], ["O", 0.3868, 0.7452, 0.3819], ["O", 0.9448, 0.8833, 0.7129], ["Sr", 0.9628, 0.3309, 0.0365], ["Sr", 0.9753, 0.7706, 0.8681], ["Sr", 0.109, 0.6133, 0.6766], ["Sr", 0.1928, 0.1643, 0.935], ["O", 0.3976, 0.7683, 0.8595], ["Hf", 0.9502, 0.0477, 0.0639], ["Sr", 0.5048, 0.379, 0.2424], ["O", 0.9299, 0.3584, 0.6621], ["Hf", 0.6161, 0.1439, 0.3751], ["O", 0.8242, 0.5225, 0.4976], ["Hf", 0.513, 0.6961, 0.9978], ["O", 0.5809, 0.605, 0.8845], ["Hf", 0.001, 0.8915, 0.5679], ["Sr", 0.5204, 0.4499, 0.7675], ["O", 0.8752, 0.8874, 0.4697], ["Sr", 0.3065, 0.428, 0.9925], ["O", 0.5202, 0.5932, 0.6247], ["Sr", 0.1865, 0.7398, 0.4211], ["O", 0.7913, 0.3937, 0.1716], ["O", 0.9924, 0.1559, 0.9438], ["O", 0.8093, 0.3683, 0.9309], ["O", 0.1571, 0.0714, 0.7477], ["Sr", 0.3196, 0.7109, 0.1931], ["O", 0.8475, 0.1476, 0.1317], ["O", 0.062, 0.6241, 0.3154], ["O", 0.5318, 0.0607, 0.9921], ["Sr", 0.4867, 0.1483, 0.687], ["Sr", 0.5762, 0.7485, 0.3142], ["Hf", 0.4618, 0.221, 0.9589], ["O", 0.4183, 0.8454, 0.0752], ["Sr", 0.7424, 0.0095, 0.565], ["O", 0.5881, 0.9732, 0.3228], ["O", 0.3355, 0.0564, 0.5973], ["Sr", 0.1259, 0.0043, 0.3111]]}, "structure_after_r2scan": {"lattice_angstrom": [[12.1, -0.195, -0.007], [-0.195, 12.095, -0.338], [-0.007, -0.338, 12.808]], "sites_fractional": [["O", 0.6158, 0.1955, 0.2332], ["Sr", 0.7323, 0.5715, 0.1676], ["Sr", 0.8595, 0.2725, 0.2867], ["Sr", 0.89, 0.6558, 0.4049], ["Sr", 0.0121, 0.7295, 0.1585], ["O", 0.5643, 0.0808, 0.5185], ["Sr", 0.2901, 0.9155, 0.7426], ["Sr", 0.6949, 0.0122, 0.8752], ["Hf", 0.2488, 0.6831, 0.8961], ["Sr", 0.1349, 0.4499, 0.3744], ["O", 0.186, 0.8388, 0.2365], ["O", 0.1151, 0.0747, 0.1143], ["Sr", 0.2169, 0.916, 0.0646], ["Sr", 0.2199, 0.2465, 0.2018], ["O", 0.2339, 0.5334, 0.8303], ["O", 0.5573, 0.2929, 0.4208], ["O", 0.1588, 0.3455, 0.0598], ["O", 0.417, 0.3268, 0.631], ["Sr", 0.396, 0.5617, 0.4737], ["O", 0.8551, 0.675, 0.0215], ["Sr", 0.7042, 0.2733, 0.0689], ["Hf", 0.8641, 0.4801, 0.6519], ["O", 0.3522, 0.6327, 0.0225], ["O", 0.6043, 0.8352, 0.9428], ["O", 0.5188, 0.3616, 0.0476], ["Sr", 0.7718, 0.5522, 0.8909], ["O", 0.7832, 0.1427, 0.4191], ["Sr", 0.9627, 0.0532, 0.7827], ["O", 0.1731, 0.7609, 0.7833], ["Sr", 0.7729, 0.2748, 0.7845], ["O", 0.1357, 0.9324, 0.4895], ["O", 0.9186, 0.5988, 0.7522], ["Sr", 0.8081, 0.9435, 0.3125], ["O", 0.3245, 0.3957, 0.328], ["Sr", 0.3569, 0.2525, 0.4576], ["O", 0.8766, 0.947, 0.9526], ["O", 0.5845, 0.2343, 0.8426], ["Sr", 0.761, 0.8291, 0.0762], ["O", 0.3088, 0.9946, 0.9153], ["Sr", 0.4697, 0.0584, 0.1774], ["O", 0.2148, 0.5155, 0.5433], ["Sr", 0.4126, 0.9571, 0.4342], ["Sr", 0.5506, 0.7373, 0.7456], ["O", 0.3588, 0.1855, 0.074], ["Sr", 0.2401, 0.3715, 0.6882], ["O", 0.05, 0.2641, 0.337], ["Hf", 0.1681, 0.0747, 0.5926], ["O", 0.5937, 0.5458, 0.3441], ["O", 0.3526, 0.2882, 0.8676], ["Hf", 0.4581, 0.9384, 0.9319], ["O", 0.9893, 0.0564, 0.5831], ["O", 0.3257, 0.089, 0.322], ["Sr", 0.6369, 0.4593, 0.5059], ["O", 0.1343, 0.7386, 0.9975], ["O", 0.7867, 0.7452, 0.2623], ["O", 0.0318, 0.7245, 0.5298], ["O", 0.7759, 0.0866, 0.7335], ["O", 0.5065, 0.9509, 0.7787], ["O", 0.1723, 0.2277, 0.5535], ["Sr", 0.9734, 0.236, 0.5135], ["O", 0.7161, 0.4428, 0.7002], ["O", 0.5714, 0.6908, 0.132], ["O", 0.9353, 0.9294, 0.1711], ["O", 0.3888, 0.7445, 0.3834], ["O", 0.9457, 0.8664, 0.7092], ["Sr", 0.9649, 0.3423, 0.0404], ["Sr", 0.9734, 0.7696, 0.8698], ["Sr", 0.1068, 0.6206, 0.6648], ["Sr", 0.1964, 0.1678, 0.9402], ["O", 0.3949, 0.7701, 0.8669], ["Hf", 0.955, 0.0541, 0.0631], ["Sr", 0.5111, 0.3768, 0.2535], ["O", 0.9415, 0.3467, 0.6716], ["Hf", 0.6231, 0.1459, 0.3831], ["O", 0.8458, 0.4902, 0.5005], ["Hf", 0.5049, 0.7041, 0.9936], ["O", 0.5714, 0.6026, 0.886], ["Hf", 0.9837, 0.8779, 0.5636], ["Sr", 0.5172, 0.4375, 0.7599], ["O", 0.8485, 0.8656, 0.4777], ["Sr", 0.3076, 0.4382, 0.9938], ["O", 0.523, 0.5896, 0.6191], ["Sr", 0.1787, 0.7478, 0.4052], ["O", 0.814, 0.4037, 0.1747], ["O", 0.9944, 0.1576, 0.9456], ["O", 0.8064, 0.3767, 0.9387], ["O", 0.1607, 0.0711, 0.7443], ["Sr", 0.3402, 0.7255, 0.1957], ["O", 0.8572, 0.1609, 0.1279], ["O", 0.0567, 0.6191, 0.3068], ["O", 0.5427, 0.0751, 0.9922], ["Sr", 0.4813, 0.1432, 0.685], ["Sr", 0.5902, 0.7394, 0.3224], ["Hf", 0.4678, 0.2316, 0.9611], ["O", 0.4173, 0.866, 0.0726], ["Sr", 0.7467, 0.0174, 0.5691], ["O", 0.5956, 0.9778, 0.3218], ["O", 0.3276, 0.0352, 0.591], ["Sr", 0.1308, 0.0173, 0.304]]}, "run_times": ["r²SCAN and HSE06 on the channel's crystal in our DFT code (4 atoms): 11 s on 16 vCPUs (Intel Xeon).", "melt and quench of the insulator on the channel with PET-MAD, 10 runs (287 atoms): 746 to 2,207 s each on 16 vCPUs (AMD EPYC, Intel Xeon).", "r²SCAN relaxation of the stack in our DFT code, 10 runs (377 atoms): 591 to 1,157 s each on 16 vCPUs (AMD EPYC, Intel Xeon).", "melt, quench and vibrations of the glass with PET-MAD, on its energy's gradient, 6 runs (99 atoms): 3,194 to 3,495 s each on 4 vCPUs (AMD EPYC).", "r²SCAN relaxation of the glass in our DFT code, 6 runs (99 atoms): 120 to 532 s each on 16 vCPUs (AMD EPYC).", "levels of the glass in our DFT code, once with HSE06 and twice with dielectric-dependent PBE0, 6 runs (99 atoms): 328 to 472 s each on 16 vCPUs (AMD EPYC)."]}